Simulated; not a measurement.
{"reaction": "W(NtBu)2(NEt2)2 → W(NtBu)2(NEt2) + NEt2", "what": "Loss of NEt2 from bis(tert-butylimido)bis(diethylamido)tungsten as a radical, in the gas", "ligands": {"NtBu": "tert-butylimido", "NEt2": "diethylamido"}, "about": "Each species is calculated as one uncharged molecule in vacuum, in its lowest form found, whatever its form in a real solid, liquid or vapour. Molecules are chosen to fill series, and some have never been made.", "series": ["Loss of X from W(NtBu)2X2 as a radical, in the gas"], "method": {"program": "The DFT code, in Gaussian basis sets, with all electrons and scalar relativity (X2C).", "structures": "Shapes, conformers and spins were searched with the learned potential OrbMol-v2. The lowest few of each spin were then relaxed in PBE0-D3(BJ), which also gave the harmonic vibrations. That used x2c-TZVPPall on C and H, and the energies' basis on other atoms.", "energies": "Single points on those structures, each with a search for lower electronic states, in x2c-TZVPPall (quadruple zeta from K on) with added diffuse functions, and with no counterpoise correction. Open shells are unrestricted, and so is a singlet where that lowers it. Each species has the spin that is lowest in ωB97M-V, which is the main method. ωB97M(2) is a double hybrid. Its second-order term can fail badly for a partly filled d shell, above all in the first row.", "thermal_terms": "An ideal gas at 1 bar, of rigid rotors with PBE0-D3(BJ)'s unscaled harmonic vibrations. The entropy of modes under about 100 cm⁻¹ is damped by Grimme's formula. Only one conformer counts, so entropies and free energies of floppy molecules are rough. All the methods share these terms, and the spin–orbit shift.", "charges_and_bond_orders": "Intrinsic charges and spin populations come from the DFT code's own form of intrinsic atomic orbitals, and bond orders are Wiberg–Mayer indices in similar orbitals.", "spin_orbit_coupling": "Its shift is that of self-consistent two-component PBE0, in a triple-zeta basis with spin–orbit core potentials on heavy atoms. A light degenerate radical has its first-order lowering instead, and a free F, Cl or Br atom has its hydride's shift plus that lowering (an atom's from the DFT code's built-in PBE atom)."}, "check_against_measurements": "This reaction counts as unchecked, as the check had too few cases like it. On 30 measured transition metals' bond enthalpies (nearly all to F, Cl or methyl, and none of them to Zr or Hf), ωB97M-V is off by a mean of 18 kJ/mol (4.8%), and passes the marks that were set beforehand.", "check_of_the_search": "Of 139 random reactions that were searched again, with 2.5 times the effort and other random starts, 0 of 263 species and 2 of 32 saddles came out over 4 kJ/mol lower. The largest fall in a barrier was 41 kJ/mol (13%). The reaction enthalpies moved by a mean of 0.1 kJ/mol (0.04%). That leaves out 1 whose repeat hadn't ended.", "products_less_reactants": {"enthalpy_at_298_K_kJ_per_mol": {"ωB97M-V": 348.3, "PBE0-D3(BJ)": 346.3, "r²SCAN-D4": 335.6, "ωB97M(2)": 364.0}, "agreement": "The 4 values agree on its sign. They span 28 kJ/mol, or 8% of ωB97M-V's.", "its_parts_kJ_per_mol": {"ωB97M-V electronic energy": 360.8, "spin–orbit shift": -0.5, "PBE0-D3(BJ) zero-point energy": -13.3, "heating to 298 K": 1.3}, "PBE0-D3(BJ)_entropy_at_298_K_J_per_mol_K": 213, "ωB97M-V_Gibbs_energy_at_1_bar_kJ_per_mol": {"298 K": 285, "500 K": 240, "700 K": 196}, "D3(BJ)_dispersion's_part_of_PBE0's_value_kJ_per_mol": 35.9}, "the_broken_bond_in_PBE0-D3(BJ)": {"ligand": "NEt2", "distances_Å": {"W–N": 1.958}, "bond_order": 0.91, "relaxed_force_constant_N_per_m": 376, "ligand's_intrinsic_charge_e": -0.28, "ligand's_Bader_charge_e": -0.48, "electronic_energy_to_part_the_unrelaxed_fragments_kJ_per_mol": 390, "their_relaxation_afterwards_kJ_per_mol": {"the rest": -17, "the ligand": -15}}, "ceilings_on_the_rate": {"method": "A rough ceiling, as no path was searched: the equilibrium constant, times the rate at which the two products would rejoin if every collision of hard spheres 5 Å across did so, and at most kT/h. A barrier to rejoining, a change of spin or the need to line up makes the real rate lower, perhaps by powers of ten. It's the forward rate alone, in the high-pressure limit, so a small molecule at a reactor's pressure can be far slower, and a surface far faster. The rates aren't checked against measurements, and an error of 10 kJ/mol changes one 8-fold at 300 °C. The methods share their entropies, whose error can be tenfold too, and isn't in the spread.", "200 °C": {"log10_of_the_rate_per_s": {"ωB97M-V": -17.5, "PBE0-D3(BJ)": -17.3, "r²SCAN-D4": -16.1, "ωB97M(2)": -19.2}, "spread_across_methods_in_powers_of_ten": 3.1, "in_ωB97M-V": {"set_by": "the products' parting", "ΔH_kJ_per_mol": 347, "log10_of_the_prefactor_of_exp(−ΔH/RT)_per_s": 20.8}}, "300 °C": {"log10_of_the_rate_per_s": {"ωB97M-V": -10.8, "PBE0-D3(BJ)": -10.6, "r²SCAN-D4": -9.6, "ωB97M(2)": -12.2}, "spread_across_methods_in_powers_of_ten": 2.6, "in_ωB97M-V": {"set_by": "the products' parting", "ΔH_kJ_per_mol": 345, "log10_of_the_prefactor_of_exp(−ΔH/RT)_per_s": 20.7}}, "400 °C": {"log10_of_the_rate_per_s": {"ωB97M-V": -6.1, "PBE0-D3(BJ)": -5.9, "r²SCAN-D4": -5.1, "ωB97M(2)": -7.3}, "spread_across_methods_in_powers_of_ten": 2.2, "in_ωB97M-V": {"set_by": "the products' parting", "ΔH_kJ_per_mol": 344, "log10_of_the_prefactor_of_exp(−ΔH/RT)_per_s": 20.6}}}, "species": [{"species": "W(NtBu)2(NEt2)2", "name": "bis(tert-butylimido)bis(diethylamido)tungsten", "formula": "C16H38N4W", "spin": "singlet", "starts_relaxed": {"by the learned potential": 56, "by DFT, until clearly higher": 2}, "in_PBE0-D3(BJ)": {"bonds_to_the_centre": [{"ligand": "NtBu", "count": 2, "distances_Å": {"W–N": 1.759}, "bond_order": 1.79, "relaxed_force_constant_N_per_m": 722, "ligand's_intrinsic_charge_e": -0.46}, {"ligand": "NEt2", "count": 2, "distances_Å": {"W–N": 1.958}, "bond_order": 0.91, "relaxed_force_constant_N_per_m": 376, "ligand's_intrinsic_charge_e": -0.28}], "angles_degrees": {"N–W–N": [107, 108, 111, 117]}, "centre's_charge_e": {"intrinsic": 1.48, "Bader": 2.55}, "dipole_moment_D": 0.69, "highest_filled_level_eV": -5.59, "orbital_gap_eV": 5.32, "zero_point_energy_kJ_per_mol": 1394.7, "entropy_at_298_K_J_per_mol_K": 785, "strongest_harmonic_infrared_bands_[cm⁻¹,km/mol]": [[1303, 386], [1357, 205], [3045, 250], [3122, 189], [3130, 322]], "atoms_Å": "W 0.000 0.000 0.000; C -2.736 2.295 -1.850; C -1.985 1.018 -2.231; C -2.960 -0.154 -2.301; C -1.301 1.205 -3.584; N -0.984 0.769 -1.239; H -2.045 3.138 -1.794; H -3.212 2.175 -0.875; H -3.508 2.526 -2.588; H -2.426 -1.072 -2.552; H -3.449 -0.296 -1.336; H -3.726 0.021 -3.059; H -0.575 2.019 -3.535; H -0.775 0.293 -3.870; H -2.034 1.440 -4.358; C -0.227 -3.767 1.553; C -0.811 -3.036 0.343; C -2.336 -3.041 0.423; C -0.356 -3.718 -0.947; N -0.326 -1.691 0.353; H -0.571 -4.804 1.583; H -0.533 -3.274 2.477; H 0.863 -3.764 1.508; H -2.671 -2.541 1.334; H -2.761 -2.515 -0.432; H -2.720 -4.064 0.430; H -0.765 -3.194 -1.812; H -0.692 -4.757 -0.976; H 0.732 -3.701 -1.021; C 3.591 -0.093 1.184; C 2.909 -0.712 -0.027; N 1.864 0.133 -0.583; C 2.347 1.124 -1.532; C 2.578 0.550 -2.920; H 4.032 0.875 0.941; H 4.387 -0.742 1.556; H 2.869 0.063 1.989; H 2.471 -1.672 0.252; H 3.657 -0.923 -0.802; H 3.276 1.568 -1.152; H 1.622 1.938 -1.595; H 2.959 1.317 -3.598; H 1.641 0.166 -3.325; H 3.300 -0.268 -2.901; C 0.727 3.241 1.862; C -0.538 2.410 1.714; N -0.274 0.981 1.671; C -0.186 0.355 2.981; C -1.545 -0.024 3.542; H 1.279 2.968 2.764; H 1.388 3.082 1.007; H 0.490 4.306 1.922; H -1.058 2.698 0.798; H -1.222 2.628 2.544; H 0.329 1.036 3.671; H 0.437 -0.539 2.913; H -2.199 0.847 3.624; H -2.028 -0.749 2.885; H -1.448 -0.466 4.537"}}, {"species": "W(NtBu)2(NEt2)", "name": "bis(tert-butylimido)(diethylamido)tungsten", "formula": "C12H28N3W", "spin": "doublet", "⟨S²⟩_in_ωB97M-V": 0.759, "starts_relaxed": {"by the learned potential": 48, "by DFT, until clearly higher": 2}, "in_PBE0-D3(BJ)": {"bonds_to_the_centre": [{"ligand": "NtBu", "count": 2, "distances_Å": {"W–N": 1.754}, "bond_order": 1.85, "relaxed_force_constant_N_per_m": 723, "ligand's_intrinsic_charge_e": -0.46}, {"ligand": "NEt2", "count": 1, "distances_Å": {"W–N": 1.96}, "bond_order": 0.96, "relaxed_force_constant_N_per_m": 357, "ligand's_intrinsic_charge_e": -0.27}], "angles_degrees": {"N–W–N": [115, 117, 120]}, "centre's_charge_e": {"intrinsic": 1.18, "Bader": 2.05}, "centre's_intrinsic_spin_population": 1.1, "dipole_moment_D": 1.56, "highest_filled_level_eV": -5.58, "orbital_gap_eV": 3.66, "zero_point_energy_kJ_per_mol": 1028.8, "entropy_at_298_K_J_per_mol_K": 660, "strongest_harmonic_infrared_bands_[cm⁻¹,km/mol]": [[1301, 422], [1357, 153], [3046, 164], [3126, 86], [3132, 300]], "atoms_Å": "W 0.000 0.000 0.000; C 2.852 2.733 -1.062; C 2.263 1.448 -1.644; C 1.707 1.713 -3.042; C 3.339 0.365 -1.708; N 1.201 1.002 -0.795; H 3.666 3.106 -1.687; H 3.241 2.550 -0.059; H 2.083 3.505 -0.997; H 2.494 2.069 -3.709; H 0.919 2.466 -2.999; H 1.281 0.798 -3.457; H 4.171 0.684 -2.340; H 3.723 0.153 -0.708; H 2.922 -0.557 -2.116; C 0.041 -2.420 -2.928; C -0.146 -2.788 -1.457; C -1.414 -3.624 -1.286; C 1.067 -3.571 -0.958; N -0.274 -1.596 -0.673; H 0.128 -3.317 -3.545; H 0.944 -1.821 -3.054; H -0.808 -1.834 -3.281; H -1.352 -4.544 -1.871; H -2.286 -3.059 -1.619; H -1.557 -3.888 -0.237; H 0.948 -3.828 0.096; H 1.190 -4.495 -1.529; H 1.973 -2.972 -1.064; C -1.382 -1.831 2.462; C -0.645 -0.615 2.972; N -0.144 0.273 1.936; C 0.498 1.462 2.502; C 1.886 1.205 3.063; H -1.772 -2.402 3.306; H -0.728 -2.476 1.877; H -2.222 -1.547 1.823; H -1.313 -0.027 3.615; H 0.184 -0.942 3.612; H 0.565 2.225 1.725; H -0.158 1.866 3.284; H 1.876 0.466 3.865; H 2.546 0.845 2.272; H 2.306 2.128 3.467"}}, {"species": "NEt2", "name": "diethylaminyl radical", "formula": "C4H10N", "smiles": "CC[N]CC", "spin": "doublet", "⟨S²⟩_in_ωB97M-V": 0.754}], "run_times": ["search over shapes, conformers and spins, with the learned potential OrbMol-v2, 3 runs (15 to 59 atoms): 29 to 1,885 s each on 4 vCPUs (AMD EPYC, Intel Xeon).", "PBE0-D3(BJ) relaxations and vibrations, in the DFT code (59 atoms): 1,738 s on 32 vCPUs (AMD EPYC).", "single points in four functionals, with PBE0's charges and bond orders, in the DFT code (59 atoms): 555 s on 32 vCPUs (AMD EPYC).", "PBE0-D3(BJ) relaxations and vibrations, in the DFT code (44 atoms): 5,163 s on 16 vCPUs (AMD EPYC).", "single points in four functionals, with PBE0's charges and bond orders, in the DFT code (44 atoms): 482 s on 16 vCPUs (AMD EPYC).", "PBE0-D3(BJ) relaxations and vibrations, in the DFT code (15 atoms): 48 s on 4 vCPUs (AMD EPYC).", "single points in four functionals, with PBE0's charges and bond orders, in the DFT code (15 atoms): 64 s on 4 vCPUs (AMD EPYC).", "PBE0 single points without and with spin–orbit coupling, in the DFT code (59 atoms): 47 s on 32 vCPUs (AMD EPYC).", "PBE0 single points without and with spin–orbit coupling, in the DFT code (44 atoms): 188 s on 16 vCPUs (AMD EPYC).", "PBE0 single points without and with spin–orbit coupling, in the DFT code (15 atoms): 57 s on 4 vCPUs (AMD EPYC).", "PBE0-D3(BJ) single points of the two unrelaxed fragments, in the DFT code (44 atoms): 36 s on 16 vCPUs (AMD EPYC)."]}